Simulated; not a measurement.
{"formula": "TlCu2Br8", "space_group": "P-1", "property": "magnetic ground state among collinear orders", "method": {"name": "r²SCAN+rVV10", "program": "dft", "known_error": "On insulators without a U in our tests, it told rightly whether a magnet has a net moment or is an antiferromagnet in 124 of 135, missed measured ordered moments by 0.4 μB on average, and gave an order to 9 of 22 that really have none. Its competing phases and elements may have used any of our builds. Put on one zero, their energies agreed within 0.13 meV per atom in nine of ten, but about one magnetic run in fifty ended in another state."}, "notes": ["The moments are spins alone, and a site's is that within a sphere whose radius is about 0.4 of its atom's shortest bond.", "A label such as Cu2 counts that element's sites, in the structure's order.", "The values with spin–orbit coupling rest on a further run, with no atom moved and the spins started along c. All the others leave it out.", "r²SCAN binds monovalent Cu in halides too weakly against divalent Cu and the metal, by 0.3 to 0.5 eV for each Cu atom in our tests against measurement. So it makes the real CuCl, CuBr and CuI unstable, and halides with less Cu too stable.", "Without a U, the gap in r²SCAN+rVV10 of a compound with moments on an open d shell can be several times too narrow."], "caution": "Some of these results are doubtful; see the notes after them.", "values": {"magnetic_order": "antiferromagnetic", "kind_of_order_is_decided_in_this_method": false, "net_moment_μB_per_formula_unit": 0.0, "site_moments_μB": {"Cu2": [0.38, -0.38], "Cu1": [0.25, -0.25], "Br2": [0.05, -0.05], "Br5": [0.03, -0.03], "Br7": [0.07, -0.07], "Br4": [0.05, -0.05], "Br1": [0.06, -0.06], "Br3": [0.04, -0.04]}, "with_spin_orbit": {"sizes_of_spin_moments_μB": {"Cu": {"from": 0.25, "to": 0.38}}}, "without_it_on_the_same_k_points": {"sizes_of_spin_moments_μB": {"Cu": {"from": 0.25, "to": 0.38}}}, "list_of_orders_from_another_structure_or_filling": [{"order": "parallel spins", "energy_meV_per_magnetic_atom": 0}, {"order": "spins opposed in all of the Cu–Cu pairs at 4.20 Å, none at 5.53 Å, all at 6.54 Å and none at 7.01 Å", "energy_meV_per_magnetic_atom": 4.8}, {"order": "spins opposed in none of the Cu–Cu pairs at 4.20 Å, half at 5.53 Å, none at 6.54 Å and all at 7.01 Å", "energy_meV_per_magnetic_atom": 5.9}, {"order": "spins opposed in none of the Cu–Cu pairs at 4.20 Å, none at 5.53 Å, all at 6.54 Å and all at 7.01 Å", "energy_meV_per_magnetic_atom": 6.2}]}, "structure": {"cell": {"a": 6.83, "b": 7.568, "c": 12.914, "alpha": 105.61, "beta": 100.07, "gamma": 93.43}, "sites": [["Tl", "2i", 0.0843, 0.4594, 0.2528], ["Cu", "2i", 0.0505, 0.7524, 0.5324], ["Cu", "2i", 0.2527, 0.6189, 0.0222], ["Br", "2i", 0.0935, 0.3379, 0.8812], ["Br", "2i", 0.1543, 0.8203, 0.9132], ["Br", "2i", 0.1958, 0.195, 0.3547], ["Br", "2i", 0.2006, 0.4635, 0.614], ["Br", "2i", 0.2831, 0.7616, 0.4172], ["Br", "2i", 0.2938, 0.9797, 0.6711], ["Br", "2i", 0.3946, 0.4335, 0.1377], ["Br", "2i", 0.4364, 0.9016, 0.1412]], "relaxed_in": "r²SCAN+rVV10", "starting_structure": "a calculated one from the Alexandria database"}, "ground_state": {"method": "r²SCAN+rVV10", "program": "dft", "energy_above_hull_meV_per_atom": 64}, "notes_on_the_results": {"notes": ["By their coarse meshes of k-points, the list's energies can be several meV off.", "The runs in the list of orders had another structure, spin state or filling of the orbitals than the ground state, so their energies don't measure the coupling of its spins.", "The crystal's relaxation began in space group C2/m with 11 atoms in the primitive cell, and didn't keep that symmetry.", "The magnetic order is undecided, since the orders that were compared may have ended in different structures or states. The values are for the one that ends lowest. Spins are opposed in all of the Cu1–Cu1 pairs at 3.68 Å and in all of the Cu2–Cu2 pairs at 3.98 Å.", "This is the lowest state found from 26 collinear starts. The list's distances and energies, per Cu, are from rougher runs with fewer k-points, on the structure to which parallel spins first relaxed. The order that ends lowest has half at 4.20 Å, half at 5.53 Å, half at 6.54 Å and none at 7.01 Å opposed. With the two compared states relaxed and with the full k-points, this state lies 2.2 meV per Cu below parallel spins. The list leaves out further rough runs on this state's own structure, in which the closest order of another kind lies 2.3 meV per Cu above it. The list leaves out further states, from +7.2 up.", "Parallel spins end 240 meV per Cu lower from a later start than from their first one, which may come from another structure, other moments or another filling of the orbitals."]}}